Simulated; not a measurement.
{"formula": "Ag5Sn2Se7", "space_group": "C2", "property": "Mössbauer parameters", "of": {"nucleus": "119Sn"}, "method": {"name": "r²SCAN+rVV10", "program": "dft", "known_error": "In our tests its isomer shifts missed 27 measured ones by 0.12 mm/s on average, and its splittings were typically a quarter off, and too large for tin(II)."}, "notes": ["The parameters are for atoms at rest. Velocities are for the γ ray of 23.87 keV. The splitting has the sign of eQVzz, for the excited level's tabulated quadrupole moment Q of −132 mb (Stone, IAEA, INDC(NDS)-0833, 2021).", "The isomer shift is against CaSnO₃ or SnO₂, from the density at the nucleus by a straight line that is fitted to the measured shifts of 27 sites. How well it ranks similar crystals hasn't been tested.", "Spin–orbit coupling is left out, which can move the gradients at and beside Sn. In our tests it moved some heavy elements' by next to nothing, and Bi's in Bi₂Se₃ by over half."], "structure": {"cell": {"a": 13.262, "b": 6.12, "c": 9.388, "beta": 98.72}, "sites": [["Ag", "2a", 0, 0, 0], ["Ag", "4c", 0.1402, 0.0339, 0.4334], ["Ag", "4c", 0.2051, 0.5285, 0.1391], ["Sn", "4c", 0.0755, 0.5044, 0.719], ["Se", "2b", 0, 0.7548, 0.5], ["Se", "4c", 0.0672, 0.269, 0.2119], ["Se", "4c", 0.1458, 0.7721, 0.9164], ["Se", "4c", 0.2194, 0.2789, 0.6455]], "relaxed_in": "r²SCAN+rVV10", "starting_structure": "a guess, made by putting other elements into another crystal's structure, and relaxing or resizing it with learned potentials"}, "values": {"sites": {"Sn": {"isomer_shift_mm_per_s": 1.76, "quadrupole_splitting_mm_per_s": -0.73, "Vzz_1e21_V_per_m2": 8.74, "asymmetry": 0.13, "Vzz_axis": "towards a neighbouring Se"}}}, "ground_state": {"method": "r²SCAN+rVV10", "program": "dft", "energy_above_hull_meV_per_atom": 34, "magnetic_order": "none"}, "notes_on_the_results": {"notes": ["By Löwdin's projections, Sn's valence shell holds 1.30 s and 2.03 p electrons, of which the p orbital along the axis of Vzz holds 0.66 electrons, and the two across it 0.68 each on average. These counts move charge from anions to cations, so they compare only between sites with like neighbours, and to about 0.03 electron. In our tests an imbalance of under 0.2 electron followed the gradient poorly. In a few test crystals an s electron was worth about +3.6 mm/s of shift, and a p electron −0.4."]}, "run_times": {"this_property": ["r²SCAN+rVV10 single point with electric field gradients, 2 runs (14 atoms): 37 s (240 k-points) and 64 s (576 k-points) on 16 vCPUs (AMD EPYC).", "r²SCAN+rVV10 single point (14 atoms, 240 k-points): 33 s on 16 vCPUs (AMD EPYC).", "Together these used 36 vCPU-minutes."]}}